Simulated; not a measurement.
{"formula": "BaLa3Ni2O8", "space_group": "Amm2", "property": "electronic permittivity and Born charges", "method": {"name": "HSE06 perturbation theory, with the ions held, on the structure from r²SCAN+U (U = 2.4 eV on Ni), in its magnetic order", "program": "dft", "known_error": "In our tests of HSE06 on 15 magnetic insulators, beside four in which it gave no value or didn't finish, the electronic permittivity was typically 6% from the measured one, and no crystal's mean error was much over 10%, except in two compounds of Eu, whose values were 20 and 51% too high."}, "notes": ["The indices and the reflectance, at normal incidence, hold well below the gap and above the vibrations, and the polarisability is by Clausius and Mossotti's relation. A single permittivity is a mean over directions, and the single index and the reflectance follow from the mean electronic permittivity. The principal indices are listed lowest first, and the birefringence is their spread.", "Tensors have x along a and y in the plane of a and b, and a Born tensor is that of the atom at its site's listed position, with a row for each direction of the field. An element's sites are numbered in the structure's order.", "The remaining notes are on the crystal's structure and ground state.", "In our tests on oxides of divalent Mn or Ni, the gap in r²SCAN with a U was mostly too narrow, by up to 1.8 eV.", "r²SCAN+U can choose the wrong magnetic order, or give one to a crystal that really has none."], "caution": "Some of these results are doubtful; see the notes after them.", "values": {"electronic_permittivity": 6.15, "refractive_index": 2.48, "principal_refractive_indices": [2.243, 2.532, 2.648], "birefringence": 0.404, "reflectance_below_the_gap": 0.181, "electronic_polarisability_Å3_per_formula_unit": 28.8, "electronic_permittivity_tensor": [[6.41, 0, 0], [0, 7.01, 0], [0, 0, 5.03]], "born_charges_e": [{"site": "Ba", "mean": 2.72, "tensor": [[2.84, 0, 0], [0, 2.37, 0], [0, 0, 2.95]]}, {"site": "La1", "mean": 4.11, "tensor": [[4.37, 0, 0], [0, 3.54, 0], [0, 0, 4.42]]}, {"site": "La2", "mean": 4.22, "tensor": [[3.42, 0, 0], [0, 4.33, 0], [0, 0, 4.9]]}, {"site": "La3", "mean": 4.12, "tensor": [[3.41, 0, 0], [0, 4.35, 0], [0, 0, 4.59]]}, {"site": "Ni1", "mean": 2.31, "tensor": [[2.42, 0, 0], [0, 2.45, 0], [0, 0, 2.05]]}, {"site": "Ni2", "mean": 2.5, "tensor": [[2.25, 0, 0], [0, 2.9, 0], [0, 0, 2.34]]}, {"site": "O1", "mean": -2.71, "tensor": [[-2.5, 0, 0], [0, -2.28, 0], [0, 0, -3.34]]}, {"site": "O2", "mean": -2.75, "tensor": [[-2.74, 0, 0], [0, -2.83, 0], [0, 0, -2.68]]}, {"site": "O3", "mean": -2.65, "tensor": [[-2.2, 0, 0], [0, -2.19, 0], [0, 0, -3.57]]}, {"site": "O4", "mean": -2.59, "tensor": [[-2.01, 0, 0], [0, -2.27, 0], [0, 0, -3.48]]}, {"site": "O5", "mean": -2.32, "tensor": [[-2.32, -0.48, 0.13], [-0.58, -2.59, 0.01], [-0.09, -0.22, -2.04]]}]}, "structure": {"cell": {"a": 5.473, "b": 5.439, "c": 12.837}, "sites": [["Ba", "2a", 0, 0, 0], ["La", "2a", 0, 0, 0.2805], ["La", "2b", 0.5, 0, 0.5072], ["La", "2b", 0.5, 0, 0.7838], ["Ni", "2a", 0, 0, 0.642], ["Ni", "2b", 0.5, 0, 0.1405], ["O", "2a", 0, 0, 0.4686], ["O", "2a", 0, 0, 0.8014], ["O", "2b", 0.5, 0, 0.3254], ["O", "2b", 0.5, 0, 0.9695], ["O", "8f", 0.2623, 0.2497, 0.6501]], "relaxed_in": "r²SCAN+U (U = 2.4 eV on Ni)", "starting_structure": "a calculated one from the Alexandria database"}, "ground_state": {"method": "r²SCAN+U", "program": "dft", "energy_above_hull_meV_per_atom": 15, "magnetic_order": "ferromagnetic", "kind_of_order_is_decided_in_this_method": false}, "notes_on_the_results": {"notes": ["Those differ slightly, which adds to the error of any difference between the runs, and can by itself fail a check.", "The field's first k-mesh was too coarse, so HSE06's response is from a finer one.", "Where the gap without exact exchange is narrow or closed, as it is here, HSE06's electronic permittivity can be far off.", "The structure's stability wasn't tested in HSE06. In r²SCAN+U a vibration at Γ is imaginary, at 78i cm⁻¹.", "The remaining notes are on the crystal's structure and ground state.", "The magnetic order is undecided, since the lowest states are too close to rank with confidence."]}, "run_times": {"this_property": ["HSE06 single point (14 atoms, 48 k-points, spin-polarised): 2.7 min on 16 vCPUs (AMD EPYC).", "HSE06 DFPT permittivity and Born charges with their ground state (14 atoms, 48 k-points, spin-polarised): 51 min on 32 vCPUs (Intel Xeon).", "PBEsol+U single point, 4 runs (14 atoms, spin-polarised): from 15 s (36 k-points, light settings) to 54 s (200 k-points) on 4 vCPUs (Intel Xeon), summing to 1.9 min.", "PBEsol+U search for the lowest filling of the orbitals (14 atoms, 3×3×3 k-mesh, spin-polarised, light settings): 95 s on 4 vCPUs (Intel Xeon).", "PBEsol+U single point with band energies, 2 runs (14 atoms, 200 k-points, spin-polarised): 22 s (bands at 40 k-points) and 42 s (bands at 134 k-points) on 16 vCPUs (Intel Xeon).", "HSE06 DFPT permittivity and Born charges with their ground state (14 atoms, 300 k-points, further k-points of its own for the field's response, spin-polarised): 47 min on 32 vCPUs (Intel Xeon).", "Together these used 53 vCPU-hours."]}}